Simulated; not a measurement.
{"formula": "AgNiF3", "space_group": "R-3", "property": "magnetic ground state among collinear orders", "method": {"name": "r²SCAN+U (U = 2.4 eV on Ni)", "program": "dft", "known_error": "On oxides and halides with a U in our tests, it told rightly whether a magnet has a net moment or is an antiferromagnet in 158 of 184, missed measured ordered moments by 0.3 μB on average, and gave an order to 10 of 11 that really have none. Its competing phases and elements may have used any of our builds. Put on one zero, their energies agreed within 0.13 meV per atom in nine of ten, but about one magnetic run in fifty ended in another state."}, "notes": ["The moments are spins alone, and a site's is that within a sphere whose radius is about 0.4 of its atom's shortest bond.", "In our tests on five chlorides and bromides, the gap in r²SCAN with a U was up to 1.5 eV too narrow. We have tested no fluoride, whose gap may be several eV too narrow."], "caution": "Some of these results are doubtful; see the notes after them.", "structure": {"cell": {"a": 5.28, "c": 16.727}, "sites": [["Ag", "6c", 0, 0, 0.1477], ["Ni", "6c", 0, 0, 0.3371], ["F", "18f", 0.0072, 0.3762, 0.9328]], "relaxed_in": "r²SCAN+U (U = 2.4 eV on Ni)", "starting_structure": "a calculated one from the Alexandria database"}, "values": {"magnetic_order": "ferromagnetic", "kind_of_order_is_decided_in_this_method": false, "net_moment_μB_per_formula_unit": 2.0, "magnetisation_T": 0.35, "site_moments_μB": {"Ni": 1.74, "F": 0.06}, "list_of_orders": [{"order": "spins opposed in none of the Ni–Ni pairs at 3.05 Å and all at 5.45 Å", "energy_meV_per_magnetic_atom": -0.3}, {"order": "spins opposed in 1/3 of the Ni–Ni pairs at 3.05 Å and all at 5.45 Å", "energy_meV_per_magnetic_atom": -0.2}, {"order": "spins opposed in 1/3 of the Ni–Ni pairs at 3.05 Å and none at 5.45 Å", "energy_meV_per_magnetic_atom": -0.1}, {"order": "parallel spins", "energy_meV_per_magnetic_atom": 0}, {"order": "spins opposed in all of the Ni–Ni pairs at 3.05 Å and none at 5.45 Å", "energy_meV_per_magnetic_atom": 0.6}]}, "ground_state": {"method": "r²SCAN+U", "program": "dft", "energy_above_hull_meV_per_atom": 39}, "notes_on_the_results": {"notes": ["By their coarse meshes of k-points, the list's energies can be several meV off.", "The lowest orders that were compared lie within 1 meV per magnetic atom of each other, so in this method the crystal would order only below about 10 K, if at all, unless other pairs of spins couple more strongly.", "The crystal lies 39 meV per atom above another structure of this formula, one from our own calculations in space group Pnma.", "The magnetic order is undecided, since the lowest states are too close to rank with confidence. One of them has opposed spins and no net moment, and the values are for another.", "No state is clearly lower than this one, of those found from nine collinear starts. The list's distances and energies, per Ni, are from rougher runs with fewer k-points, on the structure relaxed from parallel spins. With the full k-points, and relaxed only where that promised a gain, the best other state lies 0.3 meV per Ni lower. That is so slight that parallel spins are shown by convention. The gap depends on the order: in r²SCAN+U and on the same k-points, another state, with opposed spins and no net moment, has a gap that is 0.14 eV wider. The list leaves out further states, from +0.3 up."]}}